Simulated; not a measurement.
{"formula": "Ni12GeSb3", "space_group": "P4/mmm", "property": "Bader charges", "method": {"name": "r²SCAN, with Bader's analysis of the density", "program": "our DFT code", "known_error": "In our tests on over 100 crystals, our DFT code's and VASP's mean charges of an element differed by 0.01 e in the median, and by about 0.3 e at most, in perchlorates, where our DFT code's match a calculation with all the electrons."}, "notes": ["Sites are numbered by element in the order of the structure's list, and are given only where an element's atoms differ by 0.05 e or more.", "A Bader charge is not an oxidation state: in a salt it's usually smaller, and in an alloy it also counts how the atoms share the space.", "Our own script averages the atoms' charges, and gives any maximum of the density on a bond between two like atoms of a non-metal or metalloid to those atoms.", "Electrons between the atoms, as in an electride, count as an atom's unless the density has a maximum there.", "The values leave out spin–orbit coupling."], "structure": {"cell": {"a": 3.659, "c": 14.565}, "sites": [["Ni", "1a", 0, 0, 0], ["Ni", "1b", 0, 0, 0.5], ["Ni", "2g", 0, 0, 0.2448], ["Ni", "4i", 0, 0.5, 0.1164], ["Ni", "4i", 0, 0.5, 0.3724], ["Ge", "1c", 0.5, 0.5, 0], ["Sb", "1d", 0.5, 0.5, 0.5], ["Sb", "2h", 0.5, 0.5, 0.2441]], "relaxed_in": "r²SCAN", "starting_structure": "a calculated one from the Alexandria database"}, "values": {"mean_charges_e": {"Ni": -0.1, "Ge": 0.18, "Sb": 0.33}, "charges_of_unlike_sites_e": {"Ni1": -0.04, "Ni2": -0.12, "Ni3": -0.12, "Ni4": -0.09, "Ni5": -0.1}, "mean_basin_volumes_Å3": {"Ni": 11.2, "Ge": 12.8, "Sb": 16.1}}, "ground_state": {"method": "r²SCAN", "program": "our DFT code", "energy_above_hull_meV_per_atom": 35, "magnetic_order": "none"}, "run_times": {"this_property": ["Our DFT code, r²SCAN single point with Bader charges (16 atoms, 1,176 k-points): 32 s on 16 vCPUs (AMD EPYC)."]}}